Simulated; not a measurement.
{"formula": "GeSe2F5", "space_group": "C2/m", "property": "orbital make-up of the electronic states", "method": {"name": "r²SCAN+rVV10, with Löwdin's projections of the states", "program": "our DFT code", "known_error": "In our tests on 61 crystals, our DFT code and VASP agreed within 0.05 eV on a centre and 1 point on a share nine times in ten, but another choice of orbitals often changes a share by 10 to 60% of itself, and typically moves a centre by 0.1 eV, or by 0.3 for an early metal's d and 0.7 for a metal's p."}, "notes": ["Our DFT code projects the states on free atoms' orbitals, made orthogonal by Löwdin's method, and our own script averages over energy, so counts and shares are approximate.", "A shell's centre is the mean energy of the middle 80% of its filled states, over all its element's atoms, and its marks are the means around their 10% and 90% points. Its count includes its share of the bonds, so a formally empty shell has one too.", "What a shell has below the lowest energy that is counted, as in the 2s bands of N, O and F, is left out, so its count can be short.", "Energies are from the Fermi level, and states are counted down to −12 eV, or −17 for Ge 4s. A shell may have gaps between its marks, so its centre is a mean and needn't be a level. Weight in a distant band can pull a mark far out, and the centre too.", "Densities of states are of both spins, and are converged to about 5%, except beside narrow peaks and in dips. Those at the Fermi level are averaged over about 0.1 eV, so beside a steep edge they take in its tail.", "The rest of the states lies in shells that aren't named, such as most elements' outer s, or in no orbital, as between the atoms.", "These states are calculated without spin–orbit coupling, which would split Se 4p."], "caution": "The crystal's structure or ground state is in some doubt; see the notes after the results.", "structure": {"cell": {"a": 11.262, "b": 3.668, "c": 6.197, "beta": 94.84}, "sites": [["Ge", "2a", 0, 0, 0], ["Se", "4i", 0.2857, 0, 0.6095], ["F", "2b", 0, 0.5, 0], ["F", "4i", 0.021, 0, 0.7233], ["F", "4i", 0.1575, 0, 0.0686]], "relaxed_in": "r²SCAN+rVV10", "starting_structure": "a calculated one from the Alexandria database"}, "values": {"filled_shells": {"Ge 4s": {"electrons_per_atom": 0.5, "centre_eV": -9.63, "lower_mark_eV": -10.8, "upper_mark_eV": -6.8}, "Ge 4p": {"electrons_per_atom": 0.7, "centre_eV": -6.78, "lower_mark_eV": -9.8, "upper_mark_eV": -4.6}, "Se 4p": {"electrons_per_atom": 3.4, "centre_eV": -3.48, "lower_mark_eV": -6.0, "upper_mark_eV": -1.0}, "F 2p": {"electrons_per_atom": 5.6, "centre_eV": -4.5, "lower_mark_eV": -7.3, "upper_mark_eV": -3.0}}, "states_at_the_fermi_level_per_eV_per_atom": 0.12, "mean_states_per_eV_per_atom_in_ranges_from_the_fermi_level": {"−1.5 to 0 eV": 0.083, "−0.3 to 0 eV": 0.1, "0 to 0.3 eV": 0.19, "0 to 1.5 eV": 0.14}, "shares_at_the_fermi_level_percent": {"Se 4p": 95, "F 2p": 3, "the rest": 1}, "states_at_the_fermi_level_per_eV_per_atom_of_its_element": {"Ge 4s": 0.0, "Ge 4p": 0.001, "Se 4p": 0.45, "F 2p": 0.007}}, "ground_state": {"method": "r²SCAN+rVV10", "program": "our DFT code", "energy_above_hull_meV_per_atom": 32, "magnetic_order": "none"}, "notes_on_the_results": {"notes": ["Within 1.5 eV of the Fermi level the density of states, per eV and atom and averaged over about 0.1 eV, is highest (0.34) at +0.35 eV. It stays above half of that from +0.12 to +0.68 eV. Unaveraged, it is under 0.002, as in a gap or a very light band, from about −1.50 to −1.30 eV.", "The remaining notes are on the crystal's structure and ground state.", "The crystal's relaxation began in space group P-1 with 8 atoms in the primitive cell, and ended within 0.03 Å of the higher symmetry of space group C2/m.", "In our runs, under 1% of the halogen-rich crystals that began from a measured structure were metals without moments. So the real crystal may distort, split its valences or take moments, and have a gap, though HSE06 seldom opened one in such a metal's own structure."]}, "run_times": {"this_property": ["Our DFT code, r²SCAN+rVV10 single point with density of states (8 atoms, 420 k-points, 2,508-point k-mesh for the density of states): 41 s on 16 vCPUs (AMD EPYC)."]}}